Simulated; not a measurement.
{"formula": "Mn3S4", "space_group": "Fd-3m", "property": "a calculation that gave no result", "of": {"calculation": "magnetocrystalline anisotropy", "settings": {"functional": "r2SCAN", "self-consistent": false}}, "method": {"name": "magnetocrystalline anisotropy, for the crystal as relaxed in r²SCAN", "program": "dft"}, "notes": ["The remaining notes are on the crystal's structure and ground state.", "Without a U, r²SCAN can turn an insulating sulfide or selenide with moments into a metal, as r²SCAN did GaV₄S₈ in our tests, though most such metals had no gap in HSE06 either.", "r²SCAN can give a metal moments that are too large, or that the real one lacks, and can choose the wrong order.", "r²SCAN's large moments on Mn made several metals' volumes over 5% too large in our tests."], "caution": "The crystal's structure or ground state is in some doubt; see the notes after the results.", "structure": {"origin_choice": 2, "cell": {"a": 10.192}, "sites": [["Mn", "8a", 0.125, 0.125, 0.125], ["Mn", "16d", 0.5, 0.5, 0.5], ["S", "32e", 0.2591, 0.2591, 0.2591]], "relaxed_in": "r²SCAN", "starting_structure": "a calculated one from the Alexandria database"}, "ground_state": {"method": "r²SCAN", "program": "dft", "energy_above_hull_meV_per_atom": 31, "magnetic_order": "ferrimagnetic", "kind_of_order_is_decided_in_this_method": false}, "notes_on_the_results": {"notes": ["It gave no orbital moments. Spin–orbit coupling is added to the collinear state by second variation. In r²SCAN the spin moments within atomic spheres are Mn1 4.06 and −3.98; Mn2 3.82; S −0.04 and −0.09 μB. The net spin moment gives μ₀M = 0.70 T. The crystal and its order are cubic, so to second order in the coupling no direction is favoured. The fourth-order constant that is left isn't calculated. In a metal it is usually some hundredths of a MJ/m³, but can be much more where an atom has a large orbital moment. Orbital moments within atomic spheres are all under 0.002 μB. The finest k-mesh has 125 points, with 148 empty bands and a smearing of 0.1 eV.", "The remaining notes are on the crystal's structure and ground state.", "Another structure of this formula, one built by analogy with a form of V₃S₄, in space group P-1, lies 10 meV per atom below the crystal.", "The magnetic order is undecided, since the lowest states are too close to rank with confidence.", "The Mn ions lie on a symmetry axis and, by a rough count from the net moment, may have their d level partly filled, and no run started from a Jahn–Teller distortion that alternates from ion to ion. So r²SCAN could have missed a gap that needs such a distortion, or an order of the orbitals or charges.", "In its magnetic order, a distortion shifts atoms by up to 0.04 Å, which is averaged out in the structure that is given."]}, "run_times": {"this_calculation": ["r²SCAN single point with force-theorem magnetic anisotropy (14 atoms, 5×5×5 k-mesh, spin-polarised): 2.1 min on 4 vCPUs (Intel Xeon)."]}}